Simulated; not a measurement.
{"formula": "C10H13BrO4S", "space_group": "P-1", "property": "refractive index and optical absorption", "method": {"name": "r²SCAN+rVV10 by independent particles, moved to HSE06's gap, without excitons, local fields, phonons or spin–orbit coupling", "program": "dft", "known_error": "In our tests on three crystals of molecules or rare-gas atoms the refractive index was 6 to 9% too high, partly because their relaxed cells are denser than the measured ones."}, "notes": ["The onsets rest on HSE06's gap, which is too narrow in such crystals, and leave out excitons, which lower a real edge and so take back much of that error, or reverse it. In our two tests, that gap lay 0.3 and 0.4 eV above the measured edge of absorption.", "Coordinates of k are in the reciprocal axes of the conventional cell.", "The remaining notes are on the crystal's structure and ground state.", "In a crystal of molecules, the gap in r²SCAN+rVV10 was typically 35 to 45% narrower than by G₀W₀ in our tests."], "values": {"refractive_index_at_long_wavelengths": 1.7, "electronic_permittivity": 2.88, "refractive_index_at_589_nm": 1.72, "refractive_index_at_589_nm_by_polarisation": {"at 48° from c": 1.67, "at 45° from a": 1.72, "at 43° from c": 1.76}, "birefringence_at_long_wavelengths": 0.082, "birefringence_at_589_nm": 0.095, "abbe_number": 41, "onset_of_direct_absorption_at_1_per_μm_eV": 4.9, "onset_above_band_gap_eV": 0.01, "onset_of_direct_absorption_at_10_per_μm_eV": 4.94, "direct_absorption_at_589_nm_per_μm": 0, "efficiency_of_an_ideal_solar_cell_0.5_μm_thick_by_direct_absorption_percent": 0.0}, "structure": {"cell": {"a": 6.123, "b": 9.115, "c": 10.342, "alpha": 92.66, "beta": 94.6, "gamma": 102.33}, "sites": [["C", "2i", 0.0157, 0.2019, 0.3138], ["C", "2i", 0.0256, 0.2445, 0.0795], ["C", "2i", 0.0906, 0.7605, 0.0561], ["C", "2i", 0.132, 0.7977, 0.8151], ["C", "2i", 0.2911, 0.7872, 0.5487], ["C", "2i", 0.2814, 0.6837, 0.058], ["C", "2i", 0.3271, 0.8414, 0.4147], ["C", "2i", 0.3199, 0.7086, 0.8202], ["C", "2i", 0.3273, 0.6278, 0.5571], ["C", "2i", 0.3804, 0.6586, 0.9516], ["H", "2i", 0.0317, 0.2911, 0.8787], ["H", "2i", 0.1168, 0.3603, 0.1083], ["H", "2i", 0.1478, 0.1737, 0.0824], ["H", "2i", 0.1514, 0.8775, 0.0956], ["H", "2i", 0.2119, 0.7664, 0.3423], ["H", "2i", 0.2293, 0.5528, 0.4778], ["H", "2i", 0.2973, 0.9548, 0.4094], ["H", "2i", 0.3455, 0.6495, 0.15], ["H", "2i", 0.4029, 0.8637, 0.6216], ["H", "2i", 0.4737, 0.7732, 0.7859], ["H", "2i", 0.499, 0.8417, 0.3936], ["H", "2i", 0.506, 0.6309, 0.5554], ["H", "2i", 0.4776, 0.3949, 0.0433], ["O", "2i", 0.0038, 0.4949, 0.6949], ["O", "2i", 0.0612, 0.7924, 0.5695], ["O", "2i", 0.2094, 0.1921, 0.3106], ["O", "2i", 0.3823, 0.439, 0.7354], ["S", "2i", 0.2463, 0.546, 0.7038], ["Br", "2i", 0.2887, 0.0152, 0.8468]], "relaxed_in": "r²SCAN+rVV10", "starting_structure": "a measured one from the Crystallography Open Database"}, "ground_state": {"method": "r²SCAN+rVV10", "program": "dft", "energy_above_hull_meV_per_atom": 228, "magnetic_order": "none"}, "notes_on_the_results": {"notes": ["Every transition is moved up by 0.98 eV, which makes the least direct gap 4.90 eV, as in HSE06. That is also its band gap.", "The transition across r²SCAN+rVV10's least direct gap, at a point near k = (0.26, −0.05, 0.13), is weak: its Kane energy 2|p|²/m is 0.37 eV, as a mean over polarisations. The first transition at that point whose mean Kane energy is 1 eV or more lies 1.25 eV higher. But absorption is strong just above that gap, so the transition across the least direct gap doesn't describe the edge.", "The polarisations' onsets lie close together: their spread, from where one reaches 1 per μm to where all do, is 0.07 eV.", "Up to 12 eV, the mean ε₂, smoothed by 0.1 eV, has peaks of 1.2 at 5.0 eV, 2.8 at 6.4 eV, 0.94 at 6.9 eV and 2.8 at 10.9 eV."]}, "run_times": {"this_property": ["HSE06 single point with band energies (58 atoms, 12 k-points, bands at 10 k-points): 20 s on 16 vCPUs (AMD EPYC).", "r²SCAN+rVV10 single point with independent-particle optics (58 atoms, 36 k-points, 18-point k-mesh for the optics, 228 bands, k·p interpolation between the k-points): 27 s on 16 vCPUs (Intel Xeon).", "r²SCAN+rVV10 single point with independent-particle optics (58 atoms, 36 k-points, 1 k-point for the optics, 87 empty bands): 17 s on 16 vCPUs (AMD EPYC).", "Together these used 17 vCPU-minutes."]}}